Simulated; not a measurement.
{"formula": "SrGeRuO5", "space_group": "C2/c", "property": "magnetic ground state among collinear orders", "method": {"name": "r²SCAN", "program": "dft", "known_error": "On insulators without a U in our tests, it told rightly whether a magnet has a net moment or is an antiferromagnet in 124 of 135, missed measured ordered moments by 0.4 μB on average, and gave an order to 9 of 22 that really have none. Its competing phases and elements may have used one too. Put on one zero, their energies agreed within 0.13 meV per atom in nine of ten, but about one magnetic run in fifty ended in another state."}, "notes": ["The moments are spins alone, and a site's is that within a sphere whose radius is about 0.4 of its atom's shortest bond. That holds only a third to three quarters of a 4d or 5d ion's spin."], "caution": "Some of these results are doubtful; see the notes after them.", "structure": {"cell": {"a": 6.83, "b": 9.164, "c": 7.175, "beta": 113.78}, "sites": [["Sr", "4e", 0, 0.3362, 0.25], ["Ge", "4e", 0, 0.6902, 0.25], ["Ru", "4a", 0, 0, 0], ["O", "4e", 0, 0.0543, 0.25], ["O", "8f", 0.1064, 0.2061, 0.6067], ["O", "8f", 0.1878, 0.4298, 0.9231]], "relaxed_in": "r²SCAN", "starting_structure": "a calculated one from the Alexandria database"}, "values": {"magnetic_order": "antiferromagnetic", "kind_of_order_is_decided_in_this_method": true, "net_moment_μB_per_formula_unit": 0.0, "site_moments_μB": {"Ru": [0.83, -0.83]}, "list_of_orders": [{"order": "spins opposed in all of the Ru–Ru pairs at 3.59 Å and half at 5.71 Å", "energy_meV_per_magnetic_atom": -184}, {"order": "the ground state's order (spins opposed in all of the Ru–Ru pairs at 3.59 Å and all at 5.71 Å)", "energy_meV_per_magnetic_atom": -184}, {"order": "spins opposed in all of the Ru–Ru pairs at 3.59 Å and none at 5.71 Å", "energy_meV_per_magnetic_atom": -182}, {"order": "spins opposed in half of the Ru–Ru pairs at 3.59 Å and half at 5.71 Å", "energy_meV_per_magnetic_atom": -56}, {"order": "parallel spins (0.6 μB on Ru)", "energy_meV_per_magnetic_atom": 0}]}, "ground_state": {"method": "r²SCAN", "program": "dft", "energy_above_hull_meV_per_atom": 18}, "notes_on_the_results": {"notes": ["By their coarse meshes of k-points, the list's energies can be several meV off.", "Spins are opposed in all of the Ru–Ru pairs at 3.59 Å. The spins form alternating (1 0 −1) layers, 2.9 Å apart. The pairs that O bridges at over 140° are Ru–O–Ru at 3.59 Å (149°), all opposed.", "This is the lowest state found from 22 collinear starts. The list's distances and energies, per Ru, are from rougher runs with fewer k-points, on one structure close to the final one. With the two compared states relaxed and with the full k-points, this state lies 165 meV per Ru below the state without moments. The order that is lowest in the list ends 0.2 meV per Ru above this one. The list leaves out further states, from −16.8 up. In the list, the state at 0 is a metal.", "Without a U, the gap in r²SCAN of a compound with moments on an open d shell can be several times too narrow.", "The ground state leaves out spin–orbit coupling, which is strong on Ru, and can change or remove the moments, and with them the order and any gap."]}}